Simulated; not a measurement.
{"formula": "CuSi2P3", "space_group": "Cc", "property": "electric field gradients and quadrupole couplings", "method": {"name": "r²SCAN", "program": "dft", "known_error": "In our tests on 74 crystals, 83 quadrupole couplings of various elements lay typically 10% from the measured ones, and within 25% four times in five, though small ones can be far off."}, "notes": ["The gradients are for atoms at rest. Vzz is the tensor's principal value of largest size. A coupling is the size of eQVzz/h, for the isotope's tabulated quadrupole moment Q (Stone, IAEA, INDC(NDS)-0833, 2021). A site's number counts its element's sites in the structure's order."], "caution": "Some of these results are doubtful; see the notes after them.", "structure": {"cell": {"a": 6.383, "b": 11.104, "c": 6.389, "beta": 109.06}, "sites": [["Cu", "4a", 0, 0.0859, 0], ["Si", "4a", 0.0054, 0.249, 0.4969], ["Si", "4a", 0.4834, 0.0824, 0.4958], ["P", "4a", 0.1176, 0.0832, 0.3728], ["P", "4a", 0.1245, 0.2527, 0.8769], ["P", "4a", 0.1267, 0.4183, 0.3739]], "relaxed_in": "r²SCAN", "starting_structure": "a calculated one from the Alexandria database"}, "values": {"sites": {"Cu": {"Vzz_1e21_V_per_m2": -1.8, "asymmetry": 0.96, "Vzz_axis": "towards a neighbouring P", "isotope": "63Cu", "quadrupole_coupling_size_MHz": 9.57, "highest_NQR_line_MHz": 5.46}, "Si1": {"Vzz_1e21_V_per_m2": -2.16, "asymmetry": 0.13}, "Si2": {"Vzz_1e21_V_per_m2": -2.09, "asymmetry": 0.22}, "P1": {"Vzz_1e21_V_per_m2": -6.8, "asymmetry": 0.77}, "P2": {"Vzz_1e21_V_per_m2": -6.73, "asymmetry": 0.05}, "P3": {"Vzz_1e21_V_per_m2": -6.29, "asymmetry": 0.08}}}, "ground_state": {"method": "r²SCAN", "program": "dft", "energy_above_hull_meV_per_atom": 0, "magnetic_order": "none"}, "notes_on_the_results": {"notes": ["By Löwdin's projections, Cu's d orbitals hold 9.73 electrons, and dxy + dx²−y² − (dxz + dyz)/2 − dz² is −0.01, with z along the axis of Vzz. These counts move charge from anions to cations, so they compare only between sites with like neighbours, and to about 0.03 electron. A positive imbalance makes Vzz more positive, but uneven p orbitals, which aren't counted, often outweigh it.", "Where the asymmetry is near 1, Vzz's sign and axis say little.", "The remaining notes are on the crystal's structure and ground state.", "At its size, the gap in r²SCAN is typically 20 to 40% too narrow, by our tests, and can be under half the real one."]}, "run_times": {"this_property": ["r²SCAN single point with electric field gradients (12 atoms, 192 k-points): 25 s on 4 vCPUs (AMD EPYC).", "r²SCAN single point (12 atoms, 192 k-points): 28 s on 4 vCPUs (AMD EPYC).", "Together these used 3.5 vCPU-minutes."]}}